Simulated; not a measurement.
{"formula": "NaAgIrF6", "space_group": "P-31c", "property": "Bader charges", "method": {"name": "r²SCAN, with Bader's analysis of the density", "program": "our DFT code", "known_error": "In our tests on over 100 crystals, our DFT code's and VASP's mean charges of an element differed by 0.01 e in the median, and by about 0.3 e at most, in perchlorates, where our DFT code's match a calculation with all the electrons."}, "notes": ["A Bader charge is not an oxidation state: in a salt it's usually smaller, and in an alloy it also counts how the atoms share the space.", "Our own script averages the atoms' charges, and gives any maximum of the density on a bond between two like atoms of a non-metal or metalloid to those atoms.", "The values leave out spin–orbit coupling.", "The remaining notes are on the crystal's structure and ground state.", "The magnetic orders were compared without spin–orbit coupling, which is strong on Ir, and can change which is lowest.", "r²SCAN can choose the wrong magnetic order, or give one to a crystal that really has none."], "caution": "The crystal's structure or ground state is in some doubt; see the notes after the results.", "structure": {"cell": {"a": 5.704, "c": 9.361}, "sites": [["Na", "2c", "1/3", "2/3", 0.25], ["Ag", "2b", 0, 0, 0], ["Ir", "2d", "2/3", "1/3", 0.25], ["F", "12i", 0.044, 0.3833, 0.6358]], "relaxed_in": "r²SCAN", "starting_structure": "a calculated one from the Alexandria database"}, "values": {"mean_charges_e": {"Na": 0.91, "Ag": 0.88, "Ir": 2.12, "F": -0.65}, "mean_basin_volumes_Å3": {"Na": 8.3, "Ag": 20.2, "Ir": 12.5, "F": 15.0}}, "ground_state": {"method": "r²SCAN", "program": "our DFT code", "energy_above_hull_meV_per_atom": 11, "magnetic_order": "ferromagnetic", "kind_of_order_is_decided_in_this_method": false}, "notes_on_the_results": {"notes": ["The remaining notes are on the crystal's structure and ground state.", "The magnetic order is undecided, since the lowest states are too close to rank with confidence.", "The gap depends on the order: in r²SCAN and on the same k-points, another state, with opposed spins and no net moment, has a gap that is 0.11 eV wider.", "A distortion to a lower symmetry strains the crystal by up to 0.8% and shifts atoms by up to 0.09 Å, which is averaged out in the structure that is given.", "Without a U, the gap in r²SCAN of a compound with moments on an open d shell can be several times too narrow.", "Spin–orbit coupling takes the ground state's largest spin moment from 0.49 to 0.34 μB."]}, "run_times": {"this_property": ["Our DFT code, r²SCAN single point with Bader charges (18 atoms, 144 k-points, spin-polarised): 16 s on 16 vCPUs (AMD EPYC)."]}}